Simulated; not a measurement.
{"material": "amorphous Ti₇₂Al₁₇Bi₆Nb₅ oxide", "family": "optical oxide films and glasses", "design": {"base": "Ti", "second": "Al", "second_percent": 17, "third": "Nb", "third_percent": 5, "fourth": "Bi", "fourth_percent": 6}, "nominal_atomic_percent": {"Al": 5.84, "Bi": 2.06, "Nb": 1.72, "O": 65.64, "Ti": 24.74}, "method": "One cell of this glass, which learned potentials quenched from the melt and DFT then relaxed. One cell's values scatter about the glass's. Springs kept the hot anions from pairing. So fast a quench leaves more disorder than a real glass has, and the composition may really crystallise or unmix. VASP then calculated the cells in r²SCAN+rVV10 at one k-point, without spin. A cell counts as relaxed if no force is over 0.15 eV/Å. A learned potential proposes how the ions follow a strain or a field, and directions in which it slides are pinned. That can leave one cell's modulus a fifth too high. The moduli are Voigt's averages, an upper bound. Neighbours are counted within 1.32 times the cation's usual distance to its three nearest anions, and their means are over the cations. The mean bond length averages each kind of bond's median. The formation energy is from the elements' crystals and molecules, whose runs had their own cutoff and k-meshes, with no correction. The electrons' responses are plain r²SCAN's. The spectrum is of independent electrons on a finer mesh, with the empty bands raised by HSE06's shift. Tauc's line is fitted where α is 30,000 to 200,000 per cm, and no gap is given where it ends well below the cells' lowest transitions. The index is at 633 nm, from ε∞ in a finite field, with that spectrum's dispersion.", "check_against_measurements": {"summary": "Against measurements on dense films and bulk glasses of oxides and oxynitrides, this method's mean error, and its root-mean-square error in a change, were: density 1% low and 5% (45 cases); Young's modulus 18% low and 21% (29 cases); index 1% high and 3% (34 cases); dielectric constant κ 3% low and 37% (76 cases); Tauc gap 13% low and 23% (31 cases, and 1 with no value). Over amorphous materials of all sorts, they were 1% high and 2% for 50 bond lengths, and 1% high and 13% for 53 coordination numbers. No formation energy or thermal conductivity was compared.", "properties": {"density": {"bar": "met", "least_change_taken_as_resolved": "12%"}, "Young's modulus": {"bar": "missed, with an error in a change of 21% (23% among films), against a bar of 11% and 64% for predicting no change", "least_change_taken_as_resolved": "26%"}, "refractive index": {"bar": "missed, with an error in a change of 4.1% among films, against a bar of 3.5% and 19% for predicting no change", "least_change_taken_as_resolved": "7%"}, "dielectric constant κ": {"bar": "missed, with an error in a change of 37% (45% among films), against a bar of 15% and 90% for predicting no change", "least_change_taken_as_resolved": "57%"}, "Tauc gap": {"bar": "missed, with an error in a change of 23%, against a bar of 9% and 39% for predicting no change", "least_change_taken_as_resolved": "26%"}, "mean bond length": {"bar": "missed, with an error in a change of 2.7% among films, against a bar of 2% and 22% for predicting no change", "least_change_taken_as_resolved": "4%"}, "mean coordination number": {"bar": "missed, with an error in a change of 13% (15% among films), against a bar of 10% and 69% for predicting no change", "least_change_taken_as_resolved": "17%"}}}, "atoms_in_the_cell": {"Al": 6, "Bi": 2, "Nb": 2, "O": 67, "Ti": 25}, "density_g_per_cm3": 4.368, "youngs_modulus_gpa": 140.553, "mean_coordination": 5.743, "mean_bond_length_angstrom": 1.972, "formation_energy_ev_per_atom": -3.171, "bulk_modulus_gpa": 116.7, "shear_modulus_gpa": 54.09, "failures": [], "structure_from_the_learned_potential": {"cubic_cell_side_angstrom": 10.496, "positions_angstrom": {"Al": [[2.2, 5.637, 2.583], [0.568, 5.356, 5.076], [6.377, 4.285, 4.973], [0.582, 4.539, 10.34], [0.904, 8.438, 4.752], [6.33, 3.672, 9.414]], "Bi": [[3.612, 6.181, 10.103], [3.39, 8.943, 2.5]], "Nb": [[4.775, 1.625, 0.537], [1.508, 3.102, 7.601]], "O": [[8.055, 5.415, 8.266], [3.977, 5.421, 5.748], [3.254, 1.591, 4.596], [1.666, 4.323, 9.007], [4.442, 7.301, 3.672], [5.918, 4.855, 3.372], [0.903, 1.598, 8.675], [1.305, 1.955, 2.474], [2.94, 9.752, 8.793], [7.79, 3.287, 5.338], [5.119, 10.278, 0.946], [0.677, 4.949, 3.354], [8.506, 3.807, 2.442], [10.053, 8.974, 1.861], [7.831, 3.642, 10.435], [0.957, 10.129, 3.85], [4.413, 2.157, 2.31], [8.014, 7.681, 7.073], [6.808, 8.435, 1.909], [5.139, 3.061, 5.206], [6.926, 1.507, 1.372], [7.323, 7.045, 3.848], [6.838, 5.853, 1.196], [1.541, 4.166, 5.911], [3.274, 2.907, 7.118], [5.556, 5.139, 8.687], [7.511, 9.852, 0.005], [9.989, 3.404, 7.432], [8.081, 9.916, 3.445], [9.648, 7.927, 4.51], [9.152, 0.62, 5.829], [1.718, 7.432, 2.408], [1.679, 10.188, 0.945], [5.778, 9.926, 8.626], [3.105, 1.664, 10.236], [4.723, 7.716, 0.905], [5.165, 3.667, 0.477], [5.12, 10.155, 3.689], [2.883, 7.779, 7.217], [1.197, 1.374, 6.278], [6.343, 0.805, 6.395], [7.209, 7.472, 9.407], [4.896, 7.672, 8.914], [8.642, 0.399, 8.32], [1.598, 6.782, 5.089], [9.766, 0.894, 0.433], [10.105, 2.854, 4.589], [0.091, 7.056, 7.776], [5.211, 7.813, 6.447], [7.251, 2.956, 7.906], [3.948, 10.434, 6.328], [10.26, 3.429, 0.87], [9.432, 5.483, 5.711], [9.601, 8.149, 10.095], [9.783, 5.732, 10.142], [2.757, 8.881, 4.706], [9.334, 1.484, 2.733], [3.91, 5.614, 1.749], [1.523, 5.508, 0.931], [5.772, 1.914, 9.371], [0.808, 9.363, 6.388], [1.737, 7.562, 9.933], [0.377, 9.777, 8.804], [6.84, 5.578, 6.091], [6.732, 1.451, 3.898], [9.391, 6.582, 1.952], [3.101, 4.243, 3.506]], "Ti": [[10.397, 0.353, 7.155], [8.266, 6.89, 5.476], [6.035, 8.695, 10.264], [0.331, 7.326, 0.935], [1.398, 8.225, 8.203], [8.637, 8.277, 2.874], [9.035, 6.921, 8.742], [3.653, 7.198, 5.486], [8.603, 1.739, 4.551], [5.889, 6.82, 2.501], [6.873, 1.039, 8.047], [8.452, 5.117, 1.134], [5.186, 1.104, 4.968], [9.167, 10.001, 9.935], [1.884, 0.36, 9.744], [4.667, 4.01, 2.326], [8.452, 4.088, 6.975], [0.44, 0.38, 2.227], [2.344, 0.259, 5.319], [0.043, 3.224, 2.895], [8.533, 2.308, 1.085], [6.292, 6.601, 7.879], [6.56, 10.492, 2.572], [4.393, 9.144, 7.632], [3.373, 3.741, 5.349]]}}, "structure_relaxed_by_dft": {"cubic_cell_side_angstrom": 10.488, "positions_angstrom": {"Al": [[2.203, 5.621, 2.586], [0.569, 5.349, 5.079], [6.362, 4.286, 4.976], [0.584, 4.521, 10.336], [0.91, 8.423, 4.754], [6.33, 3.665, 9.389]], "Bi": [[3.613, 6.166, 10.077], [3.38, 8.938, 2.498]], "Nb": [[4.76, 1.63, 0.518], [1.503, 3.099, 7.602]], "O": [[8.062, 5.402, 8.256], [3.985, 5.406, 5.726], [3.25, 1.591, 4.6], [1.682, 4.319, 9.011], [4.444, 7.301, 3.678], [5.906, 4.858, 3.375], [0.867, 1.601, 8.668], [1.292, 1.947, 2.473], [2.943, 9.767, 8.778], [7.776, 3.286, 5.332], [5.107, 10.271, 0.912], [0.672, 4.953, 3.357], [8.495, 3.824, 2.443], [10.026, 8.983, 1.852], [7.823, 3.646, 10.421], [0.957, 10.116, 3.852], [4.386, 2.152, 2.298], [8.001, 7.668, 7.074], [6.812, 8.437, 1.905], [5.14, 3.051, 5.204], [6.916, 1.512, 1.359], [7.317, 7.044, 3.84], [6.818, 5.848, 1.184], [1.548, 4.151, 5.895], [3.279, 2.9, 7.113], [5.561, 5.144, 8.677], [7.516, 9.851, 0.022], [9.998, 3.423, 7.414], [8.076, 9.922, 3.455], [9.646, 7.925, 4.506], [9.154, 0.626, 5.834], [1.7, 7.42, 2.419], [1.652, 10.193, 0.935], [5.797, 9.91, 8.606], [3.083, 1.7, 10.21], [4.733, 7.7, 0.921], [5.168, 3.664, 0.473], [5.12, 10.153, 3.67], [2.893, 7.768, 7.226], [1.197, 1.374, 6.279], [6.372, 0.816, 6.372], [7.208, 7.462, 9.407], [4.884, 7.687, 8.932], [8.647, 0.383, 8.336], [1.601, 6.77, 5.1], [9.748, 0.897, 0.452], [10.08, 2.846, 4.584], [0.092, 7.048, 7.772], [5.22, 7.788, 6.46], [7.264, 2.944, 7.902], [3.96, 10.417, 6.307], [10.252, 3.412, 0.872], [9.421, 5.48, 5.691], [9.604, 8.123, 10.097], [9.787, 5.721, 10.135], [2.759, 8.867, 4.713], [9.309, 1.489, 2.727], [3.916, 5.614, 1.753], [1.515, 5.495, 0.939], [5.756, 1.914, 9.342], [0.818, 9.353, 6.393], [1.747, 7.56, 9.931], [0.383, 9.77, 8.815], [6.838, 5.57, 6.092], [6.714, 1.468, 3.871], [9.375, 6.585, 1.948], [3.095, 4.228, 3.493]], "Ti": [[10.387, 0.354, 7.166], [8.263, 6.893, 5.458], [6.036, 8.696, 10.276], [0.335, 7.297, 0.932], [1.397, 8.219, 8.193], [8.619, 8.282, 2.868], [9.016, 6.91, 8.731], [3.66, 7.184, 5.489], [8.574, 1.724, 4.544], [5.872, 6.8, 2.494], [6.884, 1.03, 8.036], [8.436, 5.118, 1.129], [5.18, 1.099, 4.961], [9.179, 9.971, 9.957], [1.877, 0.374, 9.738], [4.665, 3.993, 2.323], [8.446, 4.091, 6.958], [0.414, 0.377, 2.23], [2.332, 0.25, 5.323], [0.042, 3.23, 2.9], [8.532, 2.314, 1.072], [6.282, 6.618, 7.861], [6.566, 0.002, 2.554], [4.387, 9.15, 7.64], [3.363, 3.715, 5.347]]}}, "run_times": ["melt and quench on the learned potential PET-MAD-S 1.6 (with VASP's single points, to correct its pressure), 6 runs (101 to 102 atoms): 6,031 to 10,051 s each on 4 vCPUs (AMD EPYC).", "r²SCAN+rVV10 relaxation in VASP, 6 runs (101 to 102 atoms): 561 to 8,015 s each on 16 vCPUs (AMD EPYC, Intel Xeon).", "r²SCAN response to a field in VASP, 4 runs (101 to 102 atoms): 1,543 to 3,106 s each on 16 vCPUs (AMD EPYC).", "r²SCAN+rVV10 force constants in VASP, 4 runs (101 to 102 atoms): 699 to 1,079 s each on 16 vCPUs (AMD EPYC).", "r²SCAN+rVV10 elastic constants in VASP, 6 runs (101 to 102 atoms): 1,179 to 5,909 s each on 16 vCPUs (AMD EPYC, Intel Xeon).", "HSE06 levels in VASP, 4 runs (101 to 102 atoms): 197 to 330 s each on 16 vCPUs (AMD EPYC, Intel Xeon).", "r²SCAN optical spectrum in VASP, 4 runs (101 to 102 atoms): 582 to 1,047 s each on 16 vCPUs (AMD EPYC, Intel Xeon).", "r²SCAN response to a field in VASP (again, by damped steps, as the Born charges had missed their sum rule) (101 atoms): 4,310 s on 16 vCPUs (AMD EPYC)."]}